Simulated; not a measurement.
{"formula": "La7Co2Ag2", "space_group": "Imm2", "property": "plasma frequency and Fermi velocity", "method": {"name": "r²SCAN", "program": "The DFT code and BoltzTraP2 26.3.1", "known_error": "In our tests on 28 metals, its plasma frequencies missed the measured ones by 13% in the median and were mostly too high, most of all in the magnets Fe and FeSn, at 1.7 and 2.6 times the measured."}, "notes": ["BoltzTraP2 interpolated the bands from 856 irreducible k-points. The sums over the Fermi surface are at 300 K, without spin–orbit coupling. The plasma frequency is Drude's, unscreened. All electrons are taken to have one mean free path λ, which isn't calculated. Correlations that make electrons heavier are left out.", "The remaining notes are on the crystal's structure and ground state.", "r²SCAN puts the magnetic metals Cr, Fe and Co too low in energy beside many of their compounds, so one that has been made can seem unstable, most of all where that element is among its competing phases."], "structure": {"cell": {"a": 3.848, "b": 15.992, "c": 10.276}, "sites": [["La", "2a", 0, 0, 0], ["La", "4d", 0, 0.1292, 0.4153], ["La", "4d", 0, 0.3166, 0.604], ["La", "4d", 0, 0.3512, 0.2743], ["Co", "4d", 0, 0.2389, 0.9215], ["Ag", "2a", 0, 0, 0.6673], ["Ag", "2b", 0, 0.5, 0.7565]], "relaxed_in": "r²SCAN", "starting_structure": "a calculated one from the Alexandria database"}, "values": {"plasma_frequency_eV": 1.96, "rms_fermi_velocity_1e5_m_per_s": 2.09, "resistivity_times_mean_free_path_1e-16_ohm_m2": 28.9, "lowest_plasma_frequency_eV": 1.44, "highest_plasma_frequency_eV": 2.58, "resistivity_times_mean_free_path_along_best_axis_1e-16_ohm_m2": 18.3, "resistivity_times_mean_free_path_along_worst_axis_1e-16_ohm_m2": 48.7}, "ground_state": {"method": "r²SCAN", "program": "dft", "energy_above_hull_meV_per_atom": 89, "magnetic_order": "none"}, "notes_on_the_results": {"notes": ["The plasma frequency is 2.58 eV along a, 1.68 along c and 1.44 along b, with a root mean square of 1.96. On their own k-mesh, these sums have 0.97 states per eV and atom at the Fermi level.", "The resistivity times λ is 18.3 × 10⁻¹⁶ Ω m² along a, 34.9 along c and 48.7 along b, with a harmonic mean of 28.9."]}, "run_times": {"this_property": ["r²SCAN single point with band energies, 7 runs (11 atoms, 144 k-points): from 17 s (bands at 48 k-points) to 96 s (bands at 856 k-points) on 16 vCPUs (AMD EPYC), summing to 7.2 min.", "BoltzTraP2, band interpolation and Boltzmann transport, 4 runs (11 atoms, 9 bands): from 3 s (48 irreducible k-points) to 6 s (856 irreducible k-points) on 4 vCPUs (Intel Xeon), summing to 16 s.", "Together these used 1.9 vCPU-hours."]}}